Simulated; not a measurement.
{"formula": "Ca5Sn3", "space_group": "I4/mcm", "property": "orbital make-up of the electronic states", "method": {"name": "r²SCAN, with Löwdin's projections of the states", "program": "our DFT code", "known_error": "In our tests on 61 crystals, our DFT code and VASP agreed within 0.05 eV on a centre and 1 point on a share nine times in ten, but another choice of orbitals often changes a share by 10 to 60% of itself, and typically moves a centre by 0.1 eV, or by 0.3 for an early metal's d and 0.7 for a metal's p."}, "notes": ["Our DFT code projects the states on free atoms' orbitals, made orthogonal by Löwdin's method, and our own script averages over energy, so counts and shares are approximate.", "A shell's centre is the mean energy of the middle 80% of its filled states, over all its element's atoms, and its marks are the means around their 10% and 90% points. Its count includes its share of the bonds, so a formally empty shell has one too.", "Energies are from the Fermi level, and states are counted down to −17 eV. A shell may have gaps between its marks, so its centre is a mean and needn't be a level. Weight in a distant band can pull a mark far out, and the centre too.", "Densities of states are of both spins, and are converged to about 5%, except beside narrow peaks and in dips. Those at the Fermi level are averaged over about 0.1 eV, so beside a steep edge they take in its tail.", "The rest of the states lies in shells that aren't named, such as most elements' outer s, or in no orbital, as between the atoms. Most metals' empty p shells aren't projected on, so their neighbours' counts and shares take in part of that weight.", "The empty d shell of Ca is projected on for the shares, and not for the counts.", "The d shell of Ca is wide enough to take in part of the neighbours' states, so its weight at the Fermi level can be too high.", "These states are calculated without spin–orbit coupling, which would split Sn 5p."], "caution": "Some of these results are doubtful; see the notes after them.", "values": {"filled_shells": {"Sn 5s": {"electrons_per_atom": 1.7, "centre_eV": -6.76, "lower_mark_eV": -8.2, "upper_mark_eV": -4.6}, "Sn 5p": {"electrons_per_atom": 4.2, "centre_eV": -1.34, "lower_mark_eV": -2.9, "upper_mark_eV": -0.2}}, "states_at_the_fermi_level_per_eV_per_atom": 0.25, "mean_states_per_eV_per_atom_in_ranges_from_the_fermi_level": {"−1.5 to 0 eV": 0.8, "−0.3 to 0 eV": 0.87, "0 to 0.3 eV": 0.12, "0 to 1.5 eV": 0.36}, "shares_at_the_fermi_level_percent": {"Sn 5p": 50, "Ca 3d": 43, "the rest": 7}, "states_at_the_fermi_level_per_eV_per_atom_of_its_element": {"Ca 3d": 0.17, "Sn 5s": 0.002, "Sn 5p": 0.33}}, "structure": {"cell": {"a": 8.137, "c": 15.474}, "sites": [["Ca", "4c", 0, 0, 0], ["Ca", "16l", 0.1773, 0.6773, 0.141], ["Sn", "4a", 0, 0, 0.25], ["Sn", "8h", 0.3757, 0.8757, 0]], "relaxed_in": "r²SCAN", "starting_structure": "a calculated one from the Materials Project"}, "ground_state": {"method": "r²SCAN", "program": "our DFT code", "energy_above_hull_meV_per_atom": 6, "magnetic_order": "none"}, "notes_on_the_results": {"notes": ["Averaged over about 0.1 eV, the curve that gives the ranges' means has 0.410 at its own Fermi level, so the figures at the Fermi level depend much on how the states are smeared and sampled.", "Within 1.5 eV of the Fermi level the density of states, per eV and atom and averaged over about 0.1 eV, is highest (1.19) at −0.85 eV. It stays above half of that from −1.63 to −0.53 eV, which reaches beyond those 1.5 eV. Within 1.5 eV of the Fermi level it is lowest (0.11) at +0.15 eV.", "The remaining notes are on the crystal's structure and ground state.", "Learned potentials relaxed some other structures of this formula and put them higher, and DFT didn't calculate them, so one may still be lower."]}, "run_times": {"this_property": ["Our DFT code, r²SCAN single point with density of states, 2 runs (16 atoms, 5×5×5 k-mesh, 9×9×9 k-mesh for the density of states): 42 to 44 s each on 16 vCPUs (AMD EPYC).", "Of these, the runs added for the analysis of the shells (methods run: r²SCAN) used 11 vCPU-minutes.", "Of these, the runs added for the analysis of the Fermi level (methods run: r²SCAN) used 12 vCPU-minutes.", "A calculation may also rest on runs that weren't added for it."]}}